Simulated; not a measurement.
{"formula": "Ba2BiVO6", "space_group": "Cmc2_1", "property": "Raman spectrum", "method": {"name": "harmonic modes at Γ, from force constants, Born charges and Raman tensors by perturbation theory in r²SCAN, with Placzek's formula for a powder's areas at 532 nm and 300 K, off resonance", "program": "The DFT code, with our own scripts for the modes, their symmetries and their areas", "known_error": "In our tests on 40 insulators, half of 110 measured Raman lines were met within 1.4%, and nine in ten within 7%; the line of largest area was the one that is measured strongest in 8 of 10 crystals (whose spectra we took from memory), and no efficiency was set against a measured one."}, "notes": ["Strongest means of largest area. Widths aren't calculated, and a narrow line may stand taller.", "The vibrations are calculated without spin–orbit coupling, which can shift them with such heavy atoms.", "Stability away from Γ wasn't calculated.", "The remaining notes are on the crystal's structure and ground state.", "With spin–orbit coupling a gap in r²SCAN is usually too narrow, so it needn't be nearer the real one than the gap without."], "values": {"lines_allowed_by_symmetry": 57, "strongest_line_cm-1": 840, "strongest_line_percent_of_area": 15, "strongest_line_efficiency_1e-9_per_cm_per_sr": 110, "total_efficiency_1e-9_per_cm_per_sr": 720, "lines": [{"frequency_cm-1": 55, "symmetry": "A2", "area_percent_of_strongest": 4, "kinetic_energy_and_motion": "Ba 62%, O 24%"}, {"frequency_cm-1": 121, "symmetry": "A1", "area_percent_of_strongest": 58, "kinetic_energy_and_motion": "Bi 35%, Ba 33%, O 28%"}, {"frequency_cm-1": 162, "symmetry": "A1", "area_percent_of_strongest": 64, "kinetic_energy_and_motion": "Bi 52%, Ba 44%"}, {"frequency_cm-1": 164, "symmetry": "B2", "area_percent_of_strongest": 25, "kinetic_energy_and_motion": "Bi 77%"}, {"frequency_cm-1": 310, "symmetry": "B2", "area_percent_of_strongest": 53, "kinetic_energy_and_motion": "O 98%; bends VO₄ groups"}, {"frequency_cm-1": 361, "symmetry": "B1", "area_percent_of_strongest": 32, "kinetic_energy_and_motion": "O 98%; bends VO₄ groups"}, {"frequency_cm-1": 379, "symmetry": "A2", "area_percent_of_strongest": 27, "kinetic_energy_and_motion": "O 85%; bends VO₄ groups"}, {"frequency_cm-1": 511, "symmetry": "A1", "area_percent_of_strongest": 53, "kinetic_energy_and_motion": "O 99%; stretches Bi–O"}, {"frequency_cm-1": 840, "symmetry": "A1", "area_percent_of_strongest": 100, "kinetic_energy_and_motion": "O 100%; stretches V–O symmetrically"}, {"frequency_cm-1": 842, "symmetry": "B2", "area_percent_of_strongest": 14, "kinetic_energy_and_motion": "O 99%; stretches V–O symmetrically"}], "other_lines_cm-1": [58, 58, 61, 61, 71, 78, 93, 96, 101, 107, 107, 108, 110, 116, 126, 132, 143, 148, 150, 191, 192, 202, 205, 207], "optical_modes_by_where_symmetry_allows_them": {"Raman": "13A2", "Raman and infrared": "16A1 + 12B1 + 16B2"}, "mean_electronic_permittivity": 3.61}, "structure": {"cell": {"a": 10.047, "b": 12.803, "c": 5.86}, "sites": [["Ba", "8b", 0.1977, 0.1117, 0], ["Bi", "4a", 0, 0.4232, 0.0227], ["V", "4a", 0, 0.1873, 0.4527], ["O", "4a", 0, 0.0619, 0.3465], ["O", "4a", 0, 0.191, 0.7442], ["O", "8b", 0.1338, 0.4944, 0.762], ["O", "8b", 0.139, 0.2454, 0.3405]], "relaxed_in": "r²SCAN", "starting_structure": "a calculated one from the Open Quantum Materials Database"}, "ground_state": {"method": "r²SCAN", "program": "dft", "energy_above_hull_meV_per_atom": 44, "magnetic_order": "none"}, "notes_on_the_results": {"notes": ["Of the 57 lines, 10 are described in full, and 23 of the highest aren't listed at all. What is described has about 64% of the area, and takes in the 8 strongest.", "Polar modes are given at their transverse frequencies, with only the Raman area that is scattered near those. Their longitudinal and oblique waves scatter at other frequencies, up to 867 cm⁻¹, and are left out of the lines, the total and the shares.", "The remaining notes are on the crystal's structure and ground state.", "Without spin–orbit coupling, a wide gap in r²SCAN of an oxide of Bi is typically within about 10% of the measured edge of absorption."]}, "run_times": {"this_property": ["r²SCAN DFPT Γ-point phonons, permittivity and Born charges with their ground state (20 atoms, 32 k-points, 128-point k-mesh for the field's response in a reduced basis): 19 min on 16 vCPUs (Intel Xeon).", "r²SCAN DFPT Raman tensors and χ⁽²⁾ with their ground state (20 atoms, 12 k-points, 96-point k-mesh for the field's response in a reduced basis): 29 min on 16 vCPUs (AMD EPYC).", "Together these used 13 vCPU-hours."]}}